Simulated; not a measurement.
{"formula": "CeMoBO6", "space_group": "P2_1/c", "property": "electric field gradients and quadrupole couplings", "method": {"name": "r²SCAN+U (U = 1 eV on Ce and 2.7 eV on Mo)", "program": "dft", "known_error": "In our tests on 74 crystals, none a known magnet or with a U, 83 quadrupole couplings lay typically 10% from the measured ones, but small ones can be far off, and in four salts with nearly degenerate d orbitals Fe's Mössbauer splittings were mostly 1.6 to 3 times too large."}, "notes": ["The gradients are for atoms at rest. Vzz is the tensor's principal value of largest size. A coupling is the size of eQVzz/h, for the isotope's tabulated quadrupole moment Q (Stone, IAEA, INDC(NDS)-0833, 2021). A site's number counts its element's sites in the structure's order.", "Spin–orbit coupling is left out, which can move the gradients at and beside Ce. In our tests it moved some heavy elements' by next to nothing, and Bi's in Bi₂Se₃ by over half.", "The gradients are those of the magnetic state, whose order, uneven filling of the orbitals or slight distortion can give a site a gradient or an asymmetry that the structure's symmetry forbids. Where it makes a site's atoms differ, the largest is given. An NQR line leaves out the hyperfine field of that order, which would split it.", "The remaining notes are on the crystal's structure and ground state.", "In our tests on UO₂, CeO₂ and CeF₃, the gap in r²SCAN+U was about 1 to 3 eV too narrow (against the measured gaps in Chen and Kaltsoyannis, J. Phys. Chem. C 126, 11426, 2022; Lukens et al., Chemical Science, 2023; and Itoh et al., Journal of Luminescence, 2009).", "r²SCAN+U can choose the wrong magnetic order, or give one to a crystal that really has none."], "caution": "The crystal's structure or ground state is in some doubt; see the notes after the results.", "structure": {"cell": {"a": 10.28, "b": 4.15, "c": 11.983, "beta": 116.47}, "sites": [["Ce", "4e", 0.1969, 0.2123, 0.032], ["Mo", "4e", 0.3544, 0.6944, 0.8185], ["B", "4e", 0.0027, 0.6649, 0.8085], ["O", "4e", 0.0028, 0.7299, 0.4135], ["O", "4e", 0.0308, 0.1603, 0.2999], ["O", "4e", 0.2579, 0.7174, 0.1515], ["O", "4e", 0.2638, 0.7214, 0.4119], ["O", "4e", 0.3374, 0.226, 0.3008], ["O", "4e", 0.4584, 0.2299, 0.1066]], "relaxed_in": "r²SCAN+U (U = 1 eV on Ce and 2.7 eV on Mo)", "starting_structure": "a measured one from the Crystallography Open Database"}, "values": {"sites": {"Ce": {"Vzz_1e21_V_per_m2": null}, "Mo": {"Vzz_1e21_V_per_m2": 11.0, "asymmetry": 0.11, "isotope": "95Mo", "quadrupole_coupling_size_MHz": 5.86, "highest_NQR_line_MHz": 1.75}, "B": {"Vzz_1e21_V_per_m2": 2.73, "asymmetry": 0.47, "Vzz_axis": "at 90° to its shortest bond (to O)", "isotope": "11B", "quadrupole_coupling_size_MHz": 2.68, "highest_NQR_line_MHz": 1.39}, "O1": {"Vzz_1e21_V_per_m2": -6.03, "asymmetry": 0.54, "isotope": "17O", "quadrupole_coupling_size_MHz": 3.73, "highest_NQR_line_MHz": 1.07}, "O2": {"Vzz_1e21_V_per_m2": 8.55, "asymmetry": 0.79, "isotope": "17O", "quadrupole_coupling_size_MHz": 5.29, "highest_NQR_line_MHz": 1.45}, "O3": {"Vzz_1e21_V_per_m2": 3.48, "asymmetry": 0.08, "isotope": "17O", "quadrupole_coupling_size_MHz": 2.15, "highest_NQR_line_MHz": 0.645}, "O4": {"Vzz_1e21_V_per_m2": 2.87, "asymmetry": 0.54, "isotope": "17O", "quadrupole_coupling_size_MHz": 1.78, "highest_NQR_line_MHz": 0.507}, "O5": {"Vzz_1e21_V_per_m2": -2.35, "asymmetry": 0.57, "isotope": "17O", "quadrupole_coupling_size_MHz": 1.45, "highest_NQR_line_MHz": 0.413}, "O6": {"Vzz_1e21_V_per_m2": 2.56, "asymmetry": 0.46, "isotope": "17O", "quadrupole_coupling_size_MHz": 1.59, "highest_NQR_line_MHz": 0.458}}}, "ground_state": {"method": "r²SCAN+U", "program": "dft", "energy_above_hull_meV_per_atom": 5, "magnetic_order": "ferromagnetic", "kind_of_order_is_decided_in_this_method": false}, "notes_on_the_results": {"notes": ["In 10²¹ V/m², Vzz comes out as +11.8 (asymmetry 0.19) at Ce. That isn't given as a value, since the f shell may be partly filled, and this calculation can't be relied on for which of its orbitals are filled.", "By Löwdin's projections, B's p orbital along the axis of Vzz holds 0.50 electrons, and the two across it 0.63 each on average. These counts move charge from anions to cations, so they compare only between sites with like neighbours, and to about 0.03 electron. In our tests an imbalance of under 0.2 electron followed the gradient poorly.", "The remaining notes are on the crystal's structure and ground state.", "One compound that might be among its lowest competing phases, CeMo₁₆O₄₄ (space group R-3, with 61 atoms in its primitive cell), went uncalculated, so the energy above the hull may be too low.", "The magnetic order is undecided, since the lowest states are too close to rank with confidence.", "The electrons with a U may settle in several states, and this is the lowest that a search found in this cell."]}, "run_times": {"this_property": ["r²SCAN+U single point with electric field gradients (36 atoms, 96 k-points, spin-polarised): 1.9 min on 16 vCPUs (AMD EPYC).", "r²SCAN+U single point (36 atoms, 96 k-points, spin-polarised): 1.9 min on 16 vCPUs (AMD EPYC).", "Together these used 62 vCPU-minutes."]}}